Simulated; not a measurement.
{"formula": "ZnCoO3", "space_group": "C2/c", "property": "band gap", "method": {"name": "HSE06, without phonons or spin–orbit coupling", "program": "dft", "known_error": "In our tests on 44 magnetic insulators of 3d metals, HSE06 missed the measured gap, mostly an edge of absorption, by 0.7 eV on average, and was usually too wide."}, "notes": ["Coordinates of k are in the reciprocal axes of the conventional cell.", "The remaining notes are on the crystal's structure and ground state.", "r²SCAN+U can choose the wrong magnetic order, or give one to a crystal that really has none."], "structure": {"cell": {"a": 9.436, "b": 8.481, "c": 5.037, "beta": 97.37}, "sites": [["Zn", "8f", 0.1846, 0.0947, 0.3048], ["Co", "4e", 0, 0.411, 0.25], ["Co", "4e", 0, 0.7542, 0.25], ["O", "8f", 0.1018, 0.418, 0.6086], ["O", "8f", 0.1023, 0.2671, 0.0946], ["O", "8f", 0.1272, 0.1075, 0.6535]], "relaxed_in": "r²SCAN+U (U = 2.3 eV on Co)", "starting_structure": "a calculated one from the Materials Project"}, "values": {"band_gap_eV": 1.92, "gap_type": "direct", "valence_top_at": "Γ", "conduction_bottom_at": "Γ", "least_direct_gap_eV": 1.92, "sizes_of_the_largest_moments_within_atomic_spheres_μB": {"Co": 0.88}}, "ground_state": {"method": "r²SCAN+U", "program": "dft", "energy_above_hull_meV_per_atom": 164, "band_gap_eV": 0.81, "magnetic_order": "antiferromagnetic"}, "notes_on_the_results": {"notes": ["The conduction bands are as low at the zone-boundary point k = (1, 0, 0), to within 0.01 eV.", "The remaining notes are on the crystal's structure and ground state.", "Another structure of this formula, one from the Materials Project in space group P-1, lies 22 meV per atom below the crystal."]}, "run_times": {"this_property": ["HSE06 single point with band energies (20 atoms, 36 k-points, bands at 5 k-points, spin-polarised): 78 s on 16 vCPUs (AMD EPYC)."]}}